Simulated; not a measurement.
{"formula": "Tc5Si3", "space_group": "I4/mcm", "property": "Raman spectrum", "method": {"name": "harmonic modes at Γ, from force constants by perturbation theory in r²SCAN", "program": "The DFT code, with our own scripts for the modes and their symmetries", "known_error": "In our tests on 8 metals, half of 23 measured Raman lines were met within 2.1%, but three were 13 to 15% off."}, "notes": ["Only a few kinds of bond are examined in naming a mode's motion, so it may also stretch others.", "The lines' areas aren't calculated.", "The k-points can move a metal's low modes far: in our tests a denser mesh raised one by half in one metal, and made a large imaginary one real in another."], "caution": "Some of these results are doubtful; see the notes after them.", "values": {"lines_allowed_by_symmetry": 15, "strongest_line_cm-1": null, "strongest_line_percent_of_area": null, "strongest_line_efficiency_1e-9_per_cm_per_sr": null, "total_efficiency_1e-9_per_cm_per_sr": null, "lines": [{"frequency_cm-1": 83, "symmetry": "Eg", "kinetic_energy_and_motion": "Tc 82%, Si 18%"}, {"frequency_cm-1": 120, "symmetry": "Eg", "kinetic_energy_and_motion": "Tc 99%"}, {"frequency_cm-1": 154, "symmetry": "B1g", "kinetic_energy_and_motion": "Tc 99%"}, {"frequency_cm-1": 165, "symmetry": "B2g", "kinetic_energy_and_motion": "Tc 100%"}, {"frequency_cm-1": 167, "symmetry": "B1g", "kinetic_energy_and_motion": "Tc 83%, Si 17%"}, {"frequency_cm-1": 177, "symmetry": "A1g", "kinetic_energy_and_motion": "Tc 91%"}, {"frequency_cm-1": 187, "symmetry": "Eg", "kinetic_energy_and_motion": "Tc 59%, Si 41%"}, {"frequency_cm-1": 195, "symmetry": "B2g", "kinetic_energy_and_motion": "Tc 94%"}, {"frequency_cm-1": 236, "symmetry": "Eg", "kinetic_energy_and_motion": "Tc 55%, Si 45%; stretches Tc–Si"}, {"frequency_cm-1": 246, "symmetry": "A1g", "kinetic_energy_and_motion": "Tc 98%"}, {"frequency_cm-1": 273, "symmetry": "B2g", "kinetic_energy_and_motion": "Tc 96%"}, {"frequency_cm-1": 352, "symmetry": "Eg", "kinetic_energy_and_motion": "Si 95%; stretches Tc–Si"}, {"frequency_cm-1": 368, "symmetry": "B1g", "kinetic_energy_and_motion": "Si 82%, Tc 18%; stretches Tc–Si"}, {"frequency_cm-1": 397, "symmetry": "A1g", "kinetic_energy_and_motion": "Si 89%; stretches Tc–Si"}, {"frequency_cm-1": 419, "symmetry": "B2g", "kinetic_energy_and_motion": "Si 90%; stretches Tc–Si"}], "optical_modes_by_where_symmetry_allows_them": {"Raman": "3A1g + 3B1g + 4B2g + 5Eg", "infrared": "3A2u + 7Eu", "neither Raman nor infrared": "A1u + 4A2g + 2B1u + B2u"}}, "structure": {"cell": {"a": 9.396, "c": 4.813}, "sites": [["Tc", "4b", 0, 0.5, 0.25], ["Tc", "16k", 0.0751, 0.2222, 0], ["Si", "4a", 0, 0, 0.25], ["Si", "8h", 0.1701, 0.6701, 0]], "relaxed_in": "r²SCAN", "starting_structure": "a calculated one from the Open Quantum Materials Database"}, "ground_state": {"method": "r²SCAN", "program": "dft", "energy_above_hull_meV_per_atom": 24, "magnetic_order": "none"}, "notes_on_the_results": {"notes": ["In r²SCAN the crystal has no gap, so any laser would be in resonance.", "A separate calculation of its harmonic spectrum, by frozen waves, found no imaginary mode at its own wavevectors."]}, "run_times": {"this_property": ["r²SCAN DFPT Γ-point phonons with their ground state (16 atoms, 500 k-points): 63 min on 16 vCPUs (Intel Xeon)."]}}